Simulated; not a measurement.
{"formula": "BaAgInBi2", "space_group": "I-4m2", "property": "relaxed structure and formation energy", "method": {"name": "r²SCAN+rVV10", "program": "our DFT code"}, "notes": ["A learned potential took the relaxation's first steps, and DFT finished it. No distortion of lower symmetry was looked for, except any that an order of spins or orbitals brings, so the crystal may be unstable against one.", "The hull is built from a list of measured and predicted phases of these elements, in the same method. Most of those were relaxed by a learned potential and then loosely by DFT, which in a few left the potential's cell as it was.", "In our tests the cohesive energies of 22 transition metals missed by 0.4 eV per atom on average, and a compound carries its elements' errors in proportion.", "Without spin–orbit coupling, which lowers free atoms of Tl, Pb, Bi and Po, the cohesive energy is too high.", "The states at the Fermi level are averaged over about 0.1 eV.", "The formation energy is relative to bcc Ba, fcc Ag, fcc In and rhombohedral Bi.", "Our list of phases has no other structure of this formula, so none was compared."], "caution": "Some of these results are doubtful; see the notes after them.", "structure": {"cell": {"a": 4.62, "c": 14.67}, "sites": [["Ba", "2a", 0, 0, 0], ["Ag", "2c", 0, 0.5, 0.25], ["In", "2d", 0, 0.5, 0.75], ["Bi", "4e", 0, 0, 0.3808]], "relaxed_in": "r²SCAN+rVV10", "before_relaxation": {"source": "a calculated one from the Alexandria database", "space_group": "I-4m2", "cell": {"a": 4.785, "c": 14.406}, "sites": [["Ba", "2a", 0, 0, 0], ["Ag", "2c", 0, 0.5, 0.25], ["In", "2d", 0, 0.5, 0.75], ["Bi", "4e", 0, 0, 0.3826]]}}, "values": {"formation_energy_eV_per_atom": -0.458, "energy_above_hull_meV_per_atom": 65, "cohesive_energy_eV_per_atom": 3.08, "band_gap_eV": 0.0, "states_at_fermi_level_per_eV_per_atom": 0.09, "unenhanced_sommerfeld_coefficient_mJ_per_K2_per_mol_of_atoms": 0.21, "density_g_per_cm3": 8.25, "volume_Å3_per_atom": 31.31, "magnetic_order": "none", "formation_energy_with_spin_orbit_eV_per_atom": -0.445, "band_gap_with_spin_orbit_eV": 0.0, "states_at_fermi_level_with_spin_orbit_per_eV_per_atom": null, "dimensions_of_bonding": 3, "is_polar": false, "nearest_neighbours_Å": {"Ag–Bi": 3.0, "In–Bi": 3.0, "Ba–Bi": 3.71}, "neighbours": {"Ba": "8 Bi at 3.71 Å [distorted cube]", "Ag": "4 Bi at 3.00 Å and 4 In at 3.27 Å", "In": "4 Bi at 3.00 Å and 4 Ag at 3.27 Å", "Bi": "2 Ag at 3.00 Å, 2 In at 3.00 Å, 1 Bi at 3.50 Å and 4 Ba at 3.71 Å"}, "lowest_mixture_of_other_formulas": [{"formula": "BaBi2", "space_group": "P2_1/m", "share_of_atoms": 0.4, "formation_energy_eV_per_atom": -0.817, "structure_is_by_analogy": true}, {"formula": "BaIn2Bi2", "space_group": "P2_1/m", "share_of_atoms": 0.333, "formation_energy_eV_per_atom": -0.538, "structure_is_by_analogy": true}, {"formula": "Ag3In", "space_group": "Pmmn", "share_of_atoms": 0.267, "formation_energy_eV_per_atom": -0.063, "structure_is_by_analogy": true}], "energy_above_that_mixture_meV_per_atom": 65}, "notes_on_the_results": {"notes": ["The values with spin–orbit coupling rest on a further run, with no atom moved. All the others leave it out. In our tests on six compounds, our DFT code and VASP differed by 0.01 eV per atom on average in the coupling's effect on the formation energy. Its states at the Fermi level have no value with spin–orbit coupling, since the further runs, on their own k-points, don't agree well enough with the ground state.", "In a separate calculation of its elastic constants at 0 K, a strain lowered the structure's energy, so it came out mechanically unstable. These values are for it undistorted.", "No moments survive from a start with parallel spins.", "It has no gap, as the valence and conduction bands overlap, by at least 0.49 eV.", "With spin–orbit coupling it has no gap, as the valence and conduction bands overlap by at least 0.28 eV. Without it there is none, as they overlap by at least 0.49 eV. The two overlaps come from different k-points, so a change in them needn't all be the coupling's."], "on_the_method": {"known_error": "On compounds with a large volume per atom in our tests, it missed measured formation enthalpies by 0.06 eV per atom and volumes by 1.7% on average. Its competing phases and elements may have used any of our builds. Put on one zero, their energies agreed within 0.13 meV per atom in nine of ten, but about one magnetic run in fifty ended in another state."}}, "run_times": {"relaxation_and_ground_state": ["The learned potential PET-MAD, first guess at the structure, which DFT may not use (5 atoms): 18 s on 4 vCPUs (AMD EPYC).", "Our DFT code, r²SCAN+rVV10 single point, 4 runs (5 atoms): from 8 s (243 k-points, light settings) to 18 s (576 k-points) on 4 vCPUs (AMD EPYC), summing to 49 s.", "Our DFT code, r²SCAN+rVV10 relaxation (5 atoms, 243 k-points, 5 steps): 18 s on 4 vCPUs (AMD EPYC).", "Our DFT code, r²SCAN+rVV10 single point with band energies, 3 runs (5 atoms, 288 k-points): from 14 s (bands at 25 k-points) to 19 s (bands at 153 k-points) on 4 vCPUs (AMD EPYC), summing to 47 s.", "Our DFT code, r²SCAN+rVV10 single point with band energies (5 atoms, 288 k-points, bands at 546 k-points): 15 s on 16 vCPUs (AMD EPYC).", "Our DFT code, r²SCAN+rVV10 single point with density of states (5 atoms, 147 k-points, 1,176-point k-mesh for the density of states): 14 s on 4 vCPUs (AMD EPYC).", "Our DFT code, r²SCAN+rVV10+SOC single point with density of states (5 atoms, 147 k-points, 1,176-point k-mesh for the density of states): 19 s on 16 vCPUs (AMD EPYC).", "Our DFT code, r²SCAN+rVV10+SOC single point with band energies (5 atoms, 147 k-points, bands at 11 k-points): 10 s on 16 vCPUs (AMD EPYC).", "Together these used 21 vCPU-minutes."]}}